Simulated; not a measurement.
{"formula": "SrCo2GaN", "space_group": "Cmcm", "property": "orbital make-up of the electronic states", "method": {"name": "r²SCAN, with Löwdin's projections of the states", "program": "our DFT code", "known_error": "In our tests on 61 crystals, our DFT code and VASP agreed within 0.05 eV on a centre and 1 point on a share nine times in ten, but another choice of orbitals often changes a share by 10 to 60% of itself, and typically moves a centre by 0.1 eV, or by 0.3 for an early metal's d and 0.7 for a metal's p."}, "notes": ["Our DFT code projects the states on free atoms' orbitals, made orthogonal by Löwdin's method, and our own script averages over energy, so counts and shares are approximate.", "A shell's centre is the mean energy of the middle 80% of its filled states, over all its element's atoms, and its marks are the means around their 10% and 90% points. Its count includes its share of the bonds, so a formally empty shell has one too.", "What a shell has below the lowest energy that is counted, as in the 2s bands of N, O and F, is left out, so its count can be short.", "Energies are from the Fermi level, and states are counted down to −12 eV, or −17 for Ga 4s. A shell may have gaps between its marks, so its centre is a mean and needn't be a level. Weight in a distant band can pull a mark far out, and the centre too.", "Densities of states are of both spins, and are converged to about 5%, except beside narrow peaks and in dips. Those at the Fermi level are averaged over about 0.1 eV, so beside a steep edge they take in its tail.", "The rest of the states lies in shells that aren't named, such as most elements' outer s, or in no orbital, as between the atoms. Most metals' empty p shells aren't projected on, so their neighbours' counts and shares take in part of that weight.", "The empty d shell of Sr is projected on for the shares, and not for the counts.", "The d shell of Sr is wide enough to take in part of the neighbours' states, so its weight at the Fermi level can be too high.", "The remaining notes are on the crystal's structure and ground state.", "r²SCAN can give a metal moments that are too large, or that the real one lacks, and can choose the wrong order.", "r²SCAN puts the magnetic metals Cr, Fe and Co too low in energy beside many of their compounds, so this crystal's energy above the hull may be too high."], "values": {"filled_shells": {"Co 3d": {"electrons_per_atom": 7.7, "centre_eV": -2.33, "lower_mark_eV": -4.7, "upper_mark_eV": -0.6}, "Ga 4s": {"electrons_per_atom": 1.4, "centre_eV": -6.81, "lower_mark_eV": -8.1, "upper_mark_eV": -3.0}, "Ga 4p": {"electrons_per_atom": 2.6, "centre_eV": -2.62, "lower_mark_eV": -4.8, "upper_mark_eV": -0.7}, "N 2p": {"electrons_per_atom": 4.3, "centre_eV": -4.28, "lower_mark_eV": -5.8, "upper_mark_eV": -1.6}}, "states_at_the_fermi_level_per_eV_per_atom": 0.58, "mean_states_per_eV_per_atom_in_ranges_from_the_fermi_level": {"−1.5 to 0 eV": 0.72, "−0.3 to 0 eV": 0.61, "0 to 0.3 eV": 0.43, "0 to 1.5 eV": 0.6}, "shares_at_the_fermi_level_percent": {"Co 3d": 71, "Ga 4p": 10, "Sr 4d": 7, "N 2p": 7, "Ga 4s": 1, "the rest": 4}, "states_at_the_fermi_level_per_eV_per_atom_of_its_element": {"Sr 4d": 0.21, "Co 3d": 1.02, "Ga 4s": 0.027, "Ga 4p": 0.28, "N 2p": 0.19}}, "structure": {"cell": {"a": 4.008, "b": 10.888, "c": 6.845}, "sites": [["Sr", "4c", 0, 0.4487, 0.25], ["Co", "8f", 0, 0.1567, 0.0669], ["Ga", "4c", 0, 0.7294, 0.25], ["N", "4a", 0, 0, 0]], "relaxed_in": "r²SCAN", "starting_structure": "a calculated one from the Alexandria database"}, "ground_state": {"method": "r²SCAN", "program": "our DFT code", "energy_above_hull_meV_per_atom": 105, "magnetic_order": "antiferromagnetic"}, "notes_on_the_results": {"notes": ["Within 1.5 eV of the Fermi level the density of states, per eV and atom and averaged over about 0.1 eV, is highest (1.02) at the lower end of that range. Within 1.5 eV of the Fermi level it is lowest (0.37) at +0.25 eV."]}, "run_times": {"this_property": ["Our DFT code, r²SCAN single point with density of states, 2 runs (20 atoms, 180 k-points, 960-point k-mesh for the density of states, spin-polarised): 96 s to 1.7 min each on 16 vCPUs (AMD EPYC).", "Of these, the runs added for the analysis of the shells (methods run: r²SCAN) used 26 vCPU-minutes.", "Of these, the runs added for the analysis of the Fermi level (methods run: r²SCAN) used 27 vCPU-minutes.", "A calculation may also rest on runs that weren't added for it."]}}